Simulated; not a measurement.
{"formula": "La2SnSi", "space_group": "Amm2", "property": "Mössbauer parameters", "of": {"nucleus": "119Sn"}, "method": {"name": "r²SCAN", "program": "dft", "known_error": "In our tests its isomer shifts missed 27 measured ones by 0.12 mm/s on average, and its splittings were typically a quarter off, and too large for tin(II)."}, "notes": ["The parameters are for atoms at rest. Velocities are for the γ ray of 23.87 keV. The splitting has the sign of eQVzz, for the excited level's tabulated quadrupole moment Q of −132 mb (Stone, IAEA, INDC(NDS)-0833, 2021).", "The hyperfine field rests on the calculated magnetic order, leaves out its orbital and dipolar parts, and isn't given as a value. At Sb in Pd₂MnSb it was 15% too large (Phys. Rev. C 13, OSTI 7362589).", "The isomer shift is against CaSnO₃ or SnO₂, from the density at the nucleus by a straight line that is fitted to the measured shifts of 27 sites. How well it ranks similar crystals hasn't been tested.", "Spin–orbit coupling is left out, which can move the gradients at and beside Sn. In our tests it moved some heavy elements' by next to nothing, and Bi's in Bi₂Se₃ by over half.", "The gradients are those of the magnetic state, whose order, uneven filling of the orbitals or slight distortion can give a site a gradient or an asymmetry that the structure's symmetry forbids."], "caution": "The crystal's structure or ground state is in some doubt; see the notes after the results.", "structure": {"cell": {"a": 6.955, "b": 4.709, "c": 14.188}, "sites": [["La", "2a", 0, 0, 0], ["La", "2a", 0, 0, 0.2575], ["La", "2b", 0.5, 0, 0.0922], ["La", "2b", 0.5, 0, 0.8059], ["Sn", "4c", 0.2935, 0, 0.4398], ["Si", "4c", 0.1809, 0, 0.639]], "relaxed_in": "r²SCAN", "starting_structure": "a calculated one from the Alexandria database"}, "values": {"sites": {"Sn": {"isomer_shift_mm_per_s": 1.97, "quadrupole_splitting_mm_per_s": 1.38, "Vzz_1e21_V_per_m2": -16.1, "asymmetry": 0.46, "Vzz_axis": "along b", "contact_hyperfine_field_T": null}}}, "ground_state": {"method": "r²SCAN", "program": "dft", "energy_above_hull_meV_per_atom": 38, "magnetic_order": "ferromagnetic", "kind_of_order_is_decided_in_this_method": false}, "notes_on_the_results": {"notes": ["At Sn the calculation gives a contact hyperfine field of zero.", "By Löwdin's projections, Sn's valence shell holds 1.34 s and 2.90 p electrons, of which the p orbital along the axis of Vzz holds 1.10 electrons, and the two across it 0.90 each on average. These counts move charge from anions to cations, so they compare only between sites with like neighbours, and to about 0.03 electron. In our tests an imbalance of under 0.2 electron followed the gradient poorly. In a few test crystals an s electron was worth about +3.6 mm/s of shift, and a p electron −0.4.", "The remaining notes are on the crystal's structure and ground state.", "The magnetic order is undecided, since the lowest states are too close to rank with confidence. DFT often gives a metal weak moments that the real one lacks, so this one's may not be real."]}, "run_times": {"this_property": ["r²SCAN single point with electric field gradients, 2 runs (8 atoms, spin-polarised): 2.7 min (900 k-points) and 3.5 min (1,728 k-points) on 16 vCPUs (AMD EPYC).", "r²SCAN single point (8 atoms, 384 k-points, spin-polarised): 66 s on 16 vCPUs (AMD EPYC).", "Together these used 1.9 vCPU-hours."]}}